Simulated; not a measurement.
{"formula": "EuCd2", "space_group": "Imma", "property": "Mössbauer parameters", "of": {"nucleus": "151Eu"}, "method": {"name": "r²SCAN", "program": "dft", "known_error": "In our tests its isomer shifts missed 26 measured ones by 1.3 mm/s on average, of a range of 14."}, "notes": ["The parameters are for atoms at rest. Velocities are for the γ ray of 21.54 keV. The coupling is eQVzz, for the ground level's tabulated quadrupole moment Q of +903 mb (Stone, IAEA, INDC(NDS)-0833, 2021).", "The isomer shift is against EuF₃, from the density at the nucleus by a straight line that is fitted to the measured shifts of 26 sites. It spreads the shifts of Eu(II) about half as widely again as they are measured. For Eu(III) it has held only in oxides and a fluoride. Beside Cl and Br, r²SCAN left that ion partly divalent, and its shift 4 mm/s too low. We haven't compared this nucleus's calculated couplings with measured ones.", "Spin–orbit coupling is left out, which can move the gradients at and beside Eu. In our tests it moved some heavy elements' by next to nothing, and Bi's in Bi₂Se₃ by over half.", "The gradients are those of the magnetic state, whose order, uneven filling of the orbitals or slight distortion can give a site a gradient or an asymmetry that the structure's symmetry forbids.", "In a metal, Eu that is really trivalent or of intermediate valence can come out too nearly divalent, with a shift that is several mm/s too low.", "The remaining notes are on the crystal's structure and ground state.", "r²SCAN puts Eu's filled 4f levels too high, which narrows the gap of a compound of divalent Eu or closes it, and its volume can be 5% too small.", "r²SCAN can choose the wrong magnetic order in a metal."], "caution": "The crystal's structure or ground state is in some doubt; see the notes after the results.", "structure": {"cell": {"a": 5, "b": 7.787, "c": 8.435}, "sites": [["Eu", "4e", 0, 0.25, 0.0405], ["Cd", "8h", 0, 0.0492, 0.6656]], "relaxed_in": "r²SCAN", "starting_structure": "a calculated one from the Materials Project"}, "values": {"sites": {"Eu": {"isomer_shift_mm_per_s": -9.0, "quadrupole_coupling_mm_per_s": 2.74, "Vzz_1e21_V_per_m2": 2.18, "asymmetry": 0.3, "Vzz_axis": "along c"}}}, "ground_state": {"method": "r²SCAN", "program": "dft", "energy_above_hull_meV_per_atom": 0, "magnetic_order": "antiferromagnetic", "kind_of_order_is_decided_in_this_method": false}, "notes_on_the_results": {"notes": ["No hyperfine field is given, since in our tests at Eu and Gd its contact part was 3 to 8 times the whole measured field.", "The remaining notes are on the crystal's structure and ground state.", "The magnetic order is undecided, since the lowest states are too close to rank with confidence."]}, "run_times": {"this_property": ["r²SCAN single point with electric field gradients, 2 runs (6 atoms, spin-polarised): 76 s (1,215 k-points) and 2.8 min (2,592 k-points) on 16 vCPUs (AMD EPYC)."]}}